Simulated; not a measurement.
{"formula": "Cr2O3", "space_group": "R-3c", "property": "the optical frequencies, with the atoms that move in each", "method": {"name": "lattice dynamics at Γ, starting from the crystal as relaxed in B3LYP", "program": "our DFT code", "run_in": "B3LYP", "as_run": ["Our DFT code calculated the vibrations at Γ by perturbation theory in B3LYP, for the relaxed crystal, in its magnetic order. The force constants come from a coarser k-mesh than usual, on which soft polar vibrations come out too soft."], "in_general": "The harmonic frequencies at the zone centre of the primitive cell are calculated in the ground state's own method and magnetic order, for a metal or an insulator. They leave out the longitudinal shift, anharmonicity and the rest of the zone, so they can't show that a crystal is stable. Against 15 or more crystals' measurements, r²SCAN's and HSE06's highest frequency was typically 2 or 3% off, more if soft. Our DFT code gives the force constants, or VASP the forces on displaced atoms, from which our own scripts take them. The scripts impose the crystal's symmetry and the acoustic sum rule, and find the modes."}, "notes": ["Our DFT code calculated the vibrations at Γ by perturbation theory in B3LYP, for the relaxed crystal, in its magnetic order. The force constants come from a coarser k-mesh than usual, on which soft polar vibrations come out too soft."], "structure": {"cell": {"a": 4.991, "c": 13.712}, "sites": [["Cr", "12c", 0, 0, 0.1525], ["O", "18e", 0.3055, 0, 0.25]], "relaxed_in": "B3LYP", "starting_structure": "a measured one from the Crystallography Open Database"}, "values": {"lowest_optical_vibration_at_Γ_in_cm⁻¹": 253, "highest_vibration_at_Γ_without_the_longitudinal_shift_in_cm⁻¹": 679}, "notes_on_the_results": {"notes": ["Optical vibrations at Γ in cm⁻¹, each with the element that has the largest share of its kinetic energy: 253 (98% Cr), 297 (×2, 98% Cr), 298 (95% Cr), 300 (×2, 94% Cr), 352 (×2, 69% O), 387 (×2, 72% Cr), 410 (83% O), 425 (100% Cr), 442 (×2, 96% O), 456 (98% O), 501 (85% O), 506 (×2, 100% O), 510 (×2, 77% O), 523 (95% O), 585 (×2, 96% O), 594 (×2, 94% O), 627 (100% O), 679 (100% O). In a polar crystal these are the transverse frequencies.", "Each element's frequency in cm⁻¹, if one of its atoms moved in every primitive cell, all in step, with the other atoms held, as a root mean square over sites and directions: Cr 323 and O 503. The root mean square of all the frequencies at Γ, with the three acoustic ones as zero, is 440 cm⁻¹."]}, "run_times": {"this_calculation": ["Our DFT code, B3LYP DFPT Γ-point phonons with their ground state (10 atoms, 50 k-points, spin-polarised): 21 min on 16 vCPUs (Intel Xeon)."]}}